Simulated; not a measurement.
{"formula": "NaSr3Br7", "space_group": "Cmcm", "property": "relaxed structure and formation energy", "method": {"name": "r²SCAN+rVV10", "program": "dft"}, "notes": ["A learned potential took the relaxation's first steps, and DFT finished it. No distortion of lower symmetry was looked for, except any that an order of spins or orbitals brings, so the crystal may be unstable against one.", "The hull is built from a list of measured and predicted phases of these elements, in the same method. Most of those were relaxed by a learned potential and then loosely by DFT, which in a few left the potential's cell as it was.", "A label such as Sr1 counts that element's sites, in the structure's order.", "The formation energy is relative to bcc Na, fcc Sr (ferromagnetic in r²SCAN+rVV10, unlike the real metal; the moments lower that metal by about 8 meV per Sr atom) and solid Br₂.", "Our list of phases has no other structure of this formula, so none was compared.", "The gap of a halide in r²SCAN+rVV10 is typically 25 to 35% too narrow, by our tests."], "values": {"formation_energy_eV_per_atom": -2.248, "energy_above_hull_meV_per_atom": 63, "cohesive_energy_eV_per_atom": 3.82, "band_gap_eV": 4.34, "gap_is_direct": true, "least_direct_gap_eV": 4.34, "density_g_per_cm3": 3.77, "volume_Å3_per_atom": 33.86, "magnetic_order": "none", "dimensions_of_bonding": 3, "is_polar": false, "nearest_neighbours_Å": {"Na–Br": 2.81, "Sr–Br": 3.05}, "neighbours": {"Na": "6 Br (2 at 2.81 and 4 at 3.01 Å) [NaBr₆ octahedron, angles 73 to 107°]", "Sr1": "8 Br (2 at 3.14, 2 at 3.18 and 4 at 3.33 Å) [SrBr₈ cube]", "Sr2": "7 Br at 3.05 to 3.16 Å", "Br1": "2 Na at 2.81 Å and 2 Sr at 3.05 Å", "Br2": "4 Sr (2 at 3.08 and 2 at 3.14 Å)", "Br3": "4 Sr (2 at 3.15 and 2 at 3.18 Å)", "Br4": "1 Na at 3.01 Å and 3 Sr (1 at 3.10, 1 at 3.16 and 1 at 3.33 Å)"}, "lowest_mixture_of_other_formulas": [{"formula": "SrBr2", "space_group": "P4/n", "share_of_atoms": 0.818, "formation_energy_eV_per_atom": -2.424, "structure_is_from": "the Materials Project"}, {"formula": "NaBr", "space_group": "Fm-3m", "share_of_atoms": 0.182, "formation_energy_eV_per_atom": -1.8, "structure_is_from": "the Materials Project"}], "energy_above_that_mixture_meV_per_atom": 63}, "structure": {"cell": {"a": 10.423, "b": 14.316, "c": 9.985}, "sites": [["Na", "4a", 0, 0, 0], ["Sr", "4b", 0, 0.5, 0], ["Sr", "8g", 0.2241, 0.227, 0.25], ["Br", "4c", 0, 0.0903, 0.25], ["Br", "4c", 0, 0.3674, 0.25], ["Br", "4c", 0, 0.6378, 0.25], ["Br", "16h", 0.2311, 0.1239, 0.5293]], "relaxed_in": "r²SCAN+rVV10", "before_relaxation": {"source": "a calculated one from the Alexandria database", "space_group": "Cmcm", "cell": {"a": 10.678, "b": 14.517, "c": 10.139}, "sites": [["Na", "4a", 0, 0, 0], ["Sr", "4b", 0, 0.5, 0], ["Sr", "8g", 0.2238, 0.2293, 0.25], ["Br", "4c", 0, 0.0955, 0.25], ["Br", "4c", 0, 0.369, 0.25], ["Br", "4c", 0, 0.6391, 0.25], ["Br", "16h", 0.2353, 0.124, 0.5255]]}}, "notes_on_the_results": {"notes": ["Through its 6 Br, Na shares edges with 6 Sr, and corners with 2 Na (Na–Br–Na 125°) and 4 Sr. Through its 8 Br, Sr1 shares edges with 2 Na and 10 Sr. Through its 7 Br, Sr2 shares edges with 2 Na and 7 Sr, and corners with 2 Na and 1 Sr.", "No moments survive from a start with parallel spins.", "The band gap is direct, at Γ."], "on_the_method": {"known_error": "On compounds with a large volume per atom in our tests, it missed measured formation enthalpies by 0.06 eV per atom and volumes by 1.7% on average. Its competing phases and elements may have used any of our builds. Put on one zero, their energies agreed within 0.13 meV per atom in nine of ten, but about one magnetic run in fifty ended in another state."}}, "run_times": {"relaxation_and_ground_state": ["The learned potential PET-MAD, first guess at the structure, which DFT may not use (22 atoms): 18 s on 4 vCPUs (Intel Xeon).", "r²SCAN+rVV10 single point, 2 runs (22 atoms): 15 s (16 k-points, spin-polarised) and 20 s (60 k-points) on 16 vCPUs (Intel Xeon).", "r²SCAN+rVV10 relaxation (22 atoms, 16 k-points, 5 steps): 13 s on 16 vCPUs (Intel Xeon).", "r²SCAN+rVV10 single point with band energies, 2 runs (22 atoms, 16 k-points): 9 s (bands at 8 k-points) and 10 s (bands at 39 k-points) on 16 vCPUs.", "Together these used 19 vCPU-minutes."]}}